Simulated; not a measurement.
{"formula": "LaNi12B6", "space_group": "Cmc2_1", "property": "orbital make-up of the electronic states", "method": {"name": "r²SCAN, with Löwdin's projections of the states", "program": "our DFT code", "known_error": "In our tests on 61 crystals, our DFT code and VASP agreed within 0.05 eV on a centre and 1 point on a share nine times in ten, but another choice of orbitals often changes a share by 10 to 60% of itself, and typically moves a centre by 0.1 eV, or by 0.3 for an early metal's d and 0.7 for a metal's p."}, "notes": ["Our DFT code projects the states on free atoms' orbitals, made orthogonal by Löwdin's method, and our own script averages over energy, so counts and shares are approximate.", "A shell's centre is the mean energy of the middle 80% of its filled states, over all its element's atoms, and its marks are the means around their 10% and 90% points. Its count includes its share of the bonds, so a formally empty shell has one too.", "Energies are from the Fermi level, and states are counted down to −12 eV, or −17 for La 5d and B 2p. A shell may have gaps between its marks, so its centre is a mean and needn't be a level. Weight in a distant band can pull a mark far out, and the centre too.", "Densities of states are of both spins, and are converged to about 5%, except beside narrow peaks and in dips. Those at the Fermi level are averaged over about 0.1 eV, so beside a steep edge they take in its tail.", "The rest of the states lies in shells that aren't named, such as most elements' outer s, or in no orbital, as between the atoms. Most metals' empty p shells aren't projected on, so their neighbours' counts and shares take in part of that weight.", "The d shell of La is wide enough to take in part of the neighbours' states, so its weight in the filled states and at the Fermi level can be too high.", "The f shell of La is empty in the free atom, so its count is mixed in from other states, and its weight in the filled states and at the Fermi level depends much on the projection."], "structure": {"cell": {"a": 9.541, "b": 7.353, "c": 11.003}, "sites": [["La", "4a", 0, 0.1675, -0.0008], ["Ni", "4a", 0, 0.2251, 0.3989], ["Ni", "4a", 0, 0.4289, 0.5843], ["Ni", "8b", 0.1338, 0.0131, 0.2427], ["Ni", "8b", 0.1334, 0.3286, 0.7634], ["Ni", "8b", 0.1329, 0.3421, 0.2251], ["Ni", "8b", 0.1815, 0.1889, 0.5621], ["Ni", "8b", 0.1896, 0.4658, 0.4321], ["B", "4a", 0, 0.1642, 0.6682], ["B", "4a", 0, 0.4862, 0.3364], ["B", "8b", 0.2053, 0.1906, 0.3777], ["B", "8b", 0.2127, 0.4646, 0.6127]], "relaxed_in": "r²SCAN", "starting_structure": "a measured one from the Crystallography Open Database"}, "values": {"filled_shells": {"La 5d": {"electrons_per_atom": 2.1, "centre_eV": -3.16, "lower_mark_eV": -7.8, "upper_mark_eV": -0.6}, "La 4f": {"electrons_per_atom": 0.2, "centre_eV": -2.18, "lower_mark_eV": -5.4, "upper_mark_eV": -0.4}, "Ni 3d": {"electrons_per_atom": 8.8, "centre_eV": -2.4, "lower_mark_eV": -4.7, "upper_mark_eV": -0.8}, "B 2p": {"electrons_per_atom": 2.7, "centre_eV": -4.52, "lower_mark_eV": -7.0, "upper_mark_eV": -1.8}}, "states_at_the_fermi_level_per_eV_per_atom": 0.43, "mean_states_per_eV_per_atom_in_ranges_from_the_fermi_level": {"−1.5 to 0 eV": 1.08, "−0.3 to 0 eV": 0.47, "0 to 0.3 eV": 0.41, "0 to 1.5 eV": 0.37}, "shares_at_the_fermi_level_percent": {"Ni 3d": 67, "B 2p": 18, "La 5d": 5, "La 4f": 1, "the rest": 9}, "states_at_the_fermi_level_per_eV_per_atom_of_its_element": {"La 5d": 0.42, "La 4f": 0.049, "Ni 3d": 0.45, "B 2p": 0.24}}, "ground_state": {"method": "r²SCAN", "program": "our DFT code", "energy_above_hull_meV_per_atom": 0, "magnetic_order": "none"}, "notes_on_the_results": {"notes": ["Within 1.5 eV of the Fermi level the density of states, per eV and atom and averaged over about 0.1 eV, is highest (1.95) at the lower end of that range. Within 1.5 eV of the Fermi level it is lowest (0.26) at the upper end of that range."]}, "run_times": {"this_property": ["Our DFT code, r²SCAN single point with density of states (38 atoms, 144 k-points, 726-point k-mesh for the density of states): 6.3 min on 16 vCPUs (AMD EPYC)."]}}